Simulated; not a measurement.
{"formula": "CaB3O3(OH)5·4H2O", "space_group": "P2_1/c", "property": "relaxed structure and ground state", "method": {"name": "r²SCAN+D3", "program": "dft", "in_general": "The crystal is relaxed with density functional theory in a plane-wave PAW code, using r²SCAN+D3, with spin. That is r²SCAN, a meta-GGA functional, with the D3(BJ) correction for dispersion forces. DFT starts from a learned potential's guess (PET-MAD or PET-OMat) where that lies near the starting structure, and from the starting structure too where the guess goes far. A few collinear magnetic orders are tried wherever a moment survives, and the relaxation keeps the starting symmetry unless such an order lowers it. All this is at 0 K, for perfectly ordered crystals, without zero-point energy, spin–orbit coupling or a Hubbard U. D3 adds an attraction between pairs of atoms, whose strength goes by their elements and their numbers of neighbours. It is used with Becke–Johnson damping and without its three-body term. D4 has one, but its pair terms differ too, since they depend on charges and have other fitted numbers. In the binding between layers, chains or molecules, that difference outweighed the triples in about half of 38 crystals that we compared. For some elements the pairs' strength can change abruptly with the number of neighbours, which put steps of up to 75 meV per atom in the energies of their measured crystals as we scaled the cells. Such steps turned up with Cr, Mn, Fe, Co, Ni, Ge, Mo, Tc, Ru, Pd, In, Sn, W, Re, Tl and Pb, though seldom with some of them."}, "values": {"volume_Å3_per_atom": 8.14, "density_g_per_cm3": 1.95, "formation_energy_eV_per_atom": -1.657, "band_gap_eV": 5.71, "least_direct_gap_eV": 5.71, "magnetic_order": "none"}, "structure": {"cell": {"a": 8.263, "b": 11.927, "c": 10.512, "beta": 114.36}, "sites": [["Ca", "4e", 0.1534, 0.1332, 0.0315], ["H", "4e", 0.0223, 0.7064, 0.7882], ["H", "4e", 0.1934, 0.7376, 0.0197], ["H", "4e", 0.2302, -0.0277, 0.4523], ["H", "4e", 0.167, 0.1171, 0.5849], ["H", "4e", 0.2994, 0.0924, 0.3224], ["H", "4e", 0.336, 0.5977, 0.6434], ["H", "4e", 0.3378, 0.6091, 0.8321], ["H", "4e", 0.3532, 0.1613, 0.5999], ["H", "4e", 0.3923, 0.0944, 0.893], ["H", "4e", 0.355, 0.7359, 0.8083], ["H", "4e", 0.3539, 0.2199, 0.3348], ["H", "4e", 0.432, 0.6201, 0.1691], ["H", "4e", 0.4889, 0.6473, 0.4701], ["B", "4e", 0.0199, 0.5363, 0.7593], ["B", "4e", 0.1794, 0.6028, 0.4319], ["B", "4e", 0.2226, 0.5699, 0.2118], ["O", "4e", -0.0092, 0.6529, 0.7121], ["O", "4e", 0.0249, 0.5311, 0.3662], ["O", "4e", 0.0913, 0.0072, 0.6656], ["O", "4e", 0.1091, 0.7107, 0.455], ["O", "4e", 0.2085, 0.5174, 0.8547], ["O", "4e", 0.2252, 0.175, 0.5532], ["O", "4e", 0.2756, 0.6212, 0.3393], ["O", "4e", 0.3066, 0.5947, 0.1255], ["O", "4e", 0.3013, 0.5494, 0.5613], ["O", "4e", 0.351, 0.1515, 0.2825], ["O", "4e", 0.3945, 0.157, 0.9518], ["O", "4e", 0.4114, 0.6644, 0.8078]], "relaxed_in": "r²SCAN+D3", "starting_structure": "one from the Crystallography Open Database (Clark, Acta Crystallographica, 1959, doi:10.1107/S0365110X59000457), to which we added H by geometry", "before_relaxation": {"space_group": "P2_1/c", "cell": {"a": 8.405, "b": 12.06, "c": 10.63, "beta": 114}, "sites": [["Ca", "4e", 0.16, 0.129, 0.022], ["H", "4e", 0.0565, 0.7186, 0.7778], ["H", "4e", 0.154, 0.7328, 0.0218], ["H", "4e", 0.2016, 0.0012, 0.4505], ["H", "4e", 0.2063, 0.1214, 0.6147], ["H", "4e", 0.2621, 0.113, 0.2819], ["H", "4e", 0.3215, 0.5918, 0.6401], ["H", "4e", 0.3351, 0.6268, 0.8426], ["H", "4e", 0.3404, 0.1774, 0.5594], ["H", "4e", 0.3449, 0.0835, 0.882], ["H", "4e", 0.3817, 0.7485, 0.8033], ["H", "4e", 0.3879, 0.2204, 0.3163], ["H", "4e", 0.4121, 0.5927, 0.134], ["H", "4e", 0.4874, 0.6446, 0.5036], ["B", "4e", 0.024, 0.533, 0.768], ["B", "4e", 0.165, 0.608, 0.427], ["B", "4e", 0.211, 0.578, 0.206], ["O", "4e", 0.01, 0.652, 0.72], ["O", "4e", 0.018, 0.532, 0.361], ["O", "4e", 0.081, 0.01, 0.664], ["O", "4e", 0.088, 0.708, 0.457], ["O", "4e", 0.213, 0.514, 0.863], ["O", "4e", 0.216, 0.166, 0.54], ["O", "4e", 0.248, 0.631, 0.326], ["O", "4e", 0.29, 0.601, 0.123], ["O", "4e", 0.296, 0.56, 0.548], ["O", "4e", 0.356, 0.15, 0.264], ["O", "4e", 0.385, 0.149, 0.943], ["O", "4e", 0.414, 0.669, 0.812]]}}, "notes_on_the_results": {"notes": ["Relaxed CaB₃O₃(OH)₅·4H₂O: space group P2_1/c, 116 atoms in the primitive cell, 8.14 Å³ per atom, 1.95 g/cm³", "Neighbours: Ca has 8 O at 2.35 to 2.54 Å. H1, H3, H4, H6, H8, H10, H11 and H13 have 1 O at 0.97 to 0.98 Å, and face 1 O at 1.76 to 1.90 Å (O–H···O 159 to 175°). H2 has 1 O at 0.97 Å, and faces 1 O at 2.04 Å (O–H···O 162°). H5, H7 and H12 have 1 O at 0.99 to 1.00 Å, and face 1 O at 1.61 to 1.69 Å (O–H···O 167 to 174°). H9 has 1 O at 0.96 Å, and faces 1 O at 2.72 Å (O–H···O 141°, beyond van der Waals contact). B1 and B2 have 4 O at 1.45 to 1.51 Å. B3 has 3 O (1 at 1.35, 1 at 1.37 and 1 at 1.38 Å). O1, O4 and O9 have 1 H at 0.97 to 0.98 Å, 1 B at 1.46 to 1.47 Å and 1 Ca at 2.35 to 2.45 Å. O2 has 2 B at 1.45 and 1.46 Å (127° apart) and 2 Ca at 2.47 and 2.54 Å. O3 and O7 have 2 B at 1.35 to 1.51 Å (122 to 123° apart). O5 and O8 have 1 H at 0.97 to 0.99 Å and 1 B at 1.38 to 1.48 Å. O6, O10 and O11 have 2 H at 0.96 to 1.00 Å (101 to 107° apart) and 1 Ca at 2.35 to 2.48 Å. O12 has 2 H at 0.97 and 1.00 Å (103° apart). The shortest Ca–Ca distance is 3.95 Å.", "The strongest bonds, judged by their lengths, form separate Ca₂H₂₂B₆O₂₂ and H₂O groups, and the shortest contact between those is H–O at 1.61 Å. Between atoms other than H it is O–O at 2.61 Å.", "DFT ends in this structure from the starting structure. From a learned potential's guess it ends instead in another form, with space group P2_1/c and 8.09 Å³ per atom, which is 3 meV per atom lower.", "Written out, that form is {\"group\": \"P2_1/c\", \"cell\": {\"a\": 8.187, \"b\": 11.985, \"c\": 10.489, \"beta\": 114.31}, \"sites\": [[\"Ca\", \"4e\", 0.1653, 0.129, 0.0346], [\"H\", \"4e\", 0.0281, 0.7076, 0.7837], [\"H\", \"4e\", 0.1782, 0.7355, 0.0151], [\"H\", \"4e\", 0.2308, -0.0296, 0.4519], [\"H\", \"4e\", 0.1694, 0.1219, 0.5779], [\"H\", \"4e\", 0.305, 0.0919, 0.3257], [\"H\", \"4e\", 0.3267, 0.6057, 0.6406], [\"H\", \"4e\", 0.3392, 0.6132, 0.8339], [\"H\", \"4e\", 0.3601, 0.1649, 0.597], [\"H\", \"4e\", 0.2868, 0.1177, 0.8261], [\"H\", \"4e\", 0.3614, 0.7412, 0.8189], [\"H\", \"4e\", 0.3607, 0.2193, 0.3339], [\"H\", \"4e\", 0.4237, 0.6207, 0.1627], [\"H\", \"4e\", 0.5136, 0.6071, 0.565], [\"B\", \"4e\", 0.0225, 0.5378, 0.7572], [\"B\", \"4e\", 0.1748, 0.608, 0.426], [\"B\", \"4e\", 0.2168, 0.5702, 0.2085], [\"O\", \"4e\", -0.0021, 0.6535, 0.7083], [\"O\", \"4e\", 0.0246, 0.5301, 0.3683], [\"O\", \"4e\", 0.0956, 0.0145, 0.67], [\"O\", \"4e\", 0.0961, 0.7121, 0.4496], [\"O\", \"4e\", 0.21, 0.5166, 0.8546], [\"O\", \"4e\", 0.2306, 0.1795, 0.5489], [\"O\", \"4e\", 0.2619, 0.628, 0.3295], [\"O\", \"4e\", 0.2978, 0.5942, 0.119], [\"O\", \"4e\", 0.3101, 0.561, 0.558], [\"O\", \"4e\", 0.3585, 0.1493, 0.2847], [\"O\", \"4e\", 0.3722, 0.1464, 0.915], [\"O\", \"4e\", 0.4117, 0.669, 0.8098]]}", "Neighbours in that form: Ca has 8 O at 2.35 to 2.53 Å. H1, H3, H4, H6, H10 and H11 have 1 O at 0.97 to 0.98 Å, and face 1 O at 1.78 to 1.86 Å (O–H···O 161 to 178°). H2 and H9 have 1 O at 0.97 Å, and face 1 O at 2.03 to 2.13 Å (O–H···O 163 to 164°). H5, H7, H8, H12 and H13 have 1 O at 0.98 to 1.00 Å, and face 1 O at 1.61 to 1.73 Å (O–H···O 165 to 173°). B1 and B2 have 4 O at 1.46 to 1.48 Å. B3 has 3 O (2 at 1.36 and 1 at 1.38 Å). O1, O4 and O9 have 1 H at 0.97 to 0.98 Å, 1 B at 1.46 to 1.48 Å and 1 Ca at 2.36 to 2.53 Å. O2 has 2 B at 1.46 Å (127° apart) and 2 Ca at 2.48 and 2.52 Å. O3 and O7 have 2 B at 1.36 to 1.48 Å (122 to 123° apart). O5 and O8 have 1 H at 0.98 to 0.99 Å and 1 B at 1.38 to 1.47 Å. O6, O10 and O11 have 2 H at 0.97 to 1.00 Å (106 to 107° apart) and 1 Ca at 2.35 to 2.50 Å. O12 has 2 H at 0.98 and 0.99 Å (105° apart). The shortest Ca–Ca distance is 3.97 Å.", "In that form the strongest bonds, judged by their lengths, form separate Ca₂H₂₂B₆O₂₂ and H₂O groups, and the shortest contact between those is H–O at 1.64 Å. Between atoms other than H it is O–O at 2.63 Å.", "What follows is of the first structure, and not of that form.", "Formation energy: −1.657 eV per atom, from fcc Ca (space group Fm-3m), H₂ molecules, α-rhombohedral B (space group R-3m) and O₂ molecules.", "Magnetism: no moments survive from a start with parallel spins.", "Band gap (r²SCAN+D3): 5.71 eV, direct, at Γ."]}, "run_times": {"this_calculation": ["The learned potential PET-MAD, first guess at the structure, which DFT may not use (116 atoms): 77 s on 4 vCPUs (AMD EPYC).", "r²SCAN+D3 single point, 2 runs (116 atoms, 12 k-points, spin-polarised): 77 to 92 s each on 16 vCPUs (Intel Xeon).", "r²SCAN+D3 relaxation, 6 runs (116 atoms): from 18 s (6 k-points, 9 steps) to 2.1 min (12 k-points, 10 steps) on 16 vCPUs, summing to 4.3 min.", "r²SCAN+D3 single point with band energies, 2 runs (116 atoms, 12 k-points): 31 s (bands at 6 k-points) and 1.7 min (bands at 55 k-points) on 16 vCPUs (Intel Xeon).", "s-dftd3, D3 dispersion energies at several volumes (116 atoms): 2 s on 4 vCPUs (AMD EPYC).", "Together these used 2.6 vCPU-hours."]}}